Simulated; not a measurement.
{"formula": "Fe2RhPd2Pt", "space_group": "Pmc2_1", "property": "plasma frequency and Fermi velocity", "method": {"name": "r²SCAN", "program": "The DFT code and BoltzTraP2 26.3.1", "known_error": "In our tests on 28 metals, its plasma frequencies missed the measured ones by 13% in the median and were mostly too high, most of all in the magnets Fe and FeSn, at 1.7 and 2.6 times the measured."}, "notes": ["BoltzTraP2 interpolated the bands from 1404 irreducible k-points. The sums over the Fermi surface are at 300 K, without spin–orbit coupling. The plasma frequency is Drude's, unscreened. All electrons are taken to have one mean free path λ, which isn't calculated. Correlations that make electrons heavier are left out.", "These are the figures of the magnetic order that is given, and can change much with that order.", "The remaining notes are on the crystal's structure and ground state.", "r²SCAN puts the magnetic metals Cr, Fe and Co too low in energy beside many of their compounds, so one that has been made can seem unstable, most of all where that element is among its competing phases.", "The magnetic orders were compared without spin–orbit coupling, which is strong on Rh, and can change which is lowest.", "r²SCAN can give a metal moments that are too large, or that the real one lacks, and can choose the wrong order."], "values": {"plasma_frequency_eV": 4.15, "rms_fermi_velocity_1e5_m_per_s": 4.44, "resistivity_times_mean_free_path_1e-16_ohm_m2": 17.7, "lowest_plasma_frequency_eV": 3.88, "highest_plasma_frequency_eV": 4.32, "resistivity_times_mean_free_path_along_best_axis_1e-16_ohm_m2": 16.2, "resistivity_times_mean_free_path_along_worst_axis_1e-16_ohm_m2": 20.8, "spin_polarisation_of_current_percent": 76}, "structure": {"cell": {"a": 4.039, "b": 7.897, "c": 5.334}, "sites": [["Fe", "2a", 0, 0.1575, 0], ["Fe", "2b", 0.5, 0.3533, 0.3211], ["Rh", "2a", 0, 0.4704, 0.0959], ["Pd", "2a", 0, 0.1787, 0.5062], ["Pd", "2b", 0.5, 0.0247, 0.2279], ["Pt", "2b", 0.5, 0.3217, 0.8131]], "relaxed_in": "r²SCAN", "starting_structure": "a calculated one from the Alexandria database"}, "ground_state": {"method": "r²SCAN", "program": "dft", "energy_above_hull_meV_per_atom": 15, "magnetic_order": "ferromagnetic"}, "notes_on_the_results": {"notes": ["The plasma frequency is 4.32 eV along c, 4.25 along b and 3.88 along a, with a root mean square of 4.15.", "The resistivity times λ is 16.2 × 10⁻¹⁶ Ω m² along c, 16.8 along a and 20.8 along b, with a harmonic mean of 17.7.", "The mean plasma frequency is 3.89 eV for the majority spin and 1.45 eV for the minority spin, which add in squares. In these sums the two spins have 0.12 and 0.36 states per eV and atom, with root-mean-square velocities of 8.36 and 1.79 × 10⁵ m/s. With one relaxation time, the current's spin polarisation is 76%, in favour of the majority spin."]}, "run_times": {"this_property": ["r²SCAN single point with band energies, 15 runs (12 atoms, 504 k-points, spin-polarised): from 48 s (bands at 160 k-points) to 3.0 min (bands at 280 k-points) on 16 vCPUs, summing to 21 min.", "BoltzTraP2, band interpolation and Boltzmann transport, 4 runs (12 atoms): from 24 s (17 bands, 90 irreducible k-points) to 37 s (18 bands, 1,404 irreducible k-points) on 4 vCPUs (AMD EPYC), summing to 1.9 min.", "Together these used 5.7 vCPU-hours."]}}